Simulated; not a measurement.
{"formula": "C6H4BF3O2", "space_group": "P-1", "property": "refractive index and optical absorption", "method": {"name": "r²SCAN+rVV10 by independent particles, moved to HSE06's gap, without excitons, local fields, phonons or spin–orbit coupling", "program": "dft", "known_error": "In our tests on three crystals of molecules or rare-gas atoms the refractive index was 6 to 9% too high, partly because their relaxed cells are denser than the measured ones."}, "notes": ["Local fields, which are strong in a molecule or a molecular ion, would lower the index most along its bonds, and can halve the birefringence, though they hardly changed a carbonate's.", "The onsets rest on HSE06's gap, which is too narrow in such crystals, and leave out excitons, which lower a real edge and so take back much of that error, or reverse it. In our two tests, that gap lay 0.3 and 0.4 eV above the measured edge of absorption.", "Coordinates of k are in the reciprocal axes of the conventional cell.", "The remaining notes are on the crystal's structure and ground state.", "In a crystal of molecules, the gap in r²SCAN+rVV10 was typically 35 to 45% narrower than by G₀W₀ in our tests."], "values": {"refractive_index_at_long_wavelengths": 1.69, "electronic_permittivity": 2.85, "refractive_index_at_589_nm": 1.73, "refractive_index_at_589_nm_by_polarisation": {"at 42° from a": 1.46, "at 34° from b": 1.82, "at 26° from c": 1.88}, "birefringence_at_long_wavelengths": 0.377, "birefringence_at_589_nm": 0.42, "abbe_number": 25, "onset_of_direct_absorption_at_1_per_μm_eV": 4.88, "onset_above_band_gap_eV": 0.29, "onset_of_direct_absorption_at_10_per_μm_eV": 5.02, "direct_absorption_at_589_nm_per_μm": 0, "efficiency_of_an_ideal_solar_cell_0.5_μm_thick_by_direct_absorption_percent": 0.0}, "structure": {"cell": {"a": 4.294, "b": 4.957, "c": 15.086, "alpha": 95.73, "beta": 91.25, "gamma": 94.22}, "sites": [["C", "2i", 0.106, 0.4052, 0.2446], ["C", "2i", 0.1246, 0.6421, 0.3905], ["C", "2i", 0.0869, 0.1828, 0.6362], ["C", "2i", 0.1026, 0.4222, 0.7863], ["C", "2i", 0.2221, 0.4344, 0.3317], ["C", "2i", 0.1954, 0.2157, 0.7241], ["H", "2i", 0.1606, 0.0237, 0.5886], ["H", "2i", 0.2398, 0.8542, 0.9146], ["H", "2i", 0.3603, 0.0791, 0.7459], ["H", "2i", 0.4754, 0.2576, 0.9691], ["B", "2i", 0.2411, 0.4477, 0.8837], ["O", "2i", 0.2712, 0.6837, 0.9397], ["O", "2i", 0.3495, 0.22, 0.9133], ["F", "2i", 0.2135, 0.2055, 0.1891], ["F", "2i", 0.2471, 0.672, 0.4735], ["F", "2i", 0.4323, 0.2715, 0.3582]], "relaxed_in": "r²SCAN+rVV10", "starting_structure": "a measured one from the Crystallography Open Database"}, "ground_state": {"method": "r²SCAN+rVV10", "program": "dft", "energy_above_hull_meV_per_atom": 377, "magnetic_order": "none"}, "notes_on_the_results": {"notes": ["Every transition is moved up by 0.79 eV, which makes the least direct gap 4.88 eV, as in HSE06. The band gap in HSE06 is 4.59 eV, and without phonons nothing is absorbed between the two.", "The transition across r²SCAN+rVV10's least direct gap, at the zone-boundary point k = (0.5, −0.5, 0), is allowed: its Kane energy 2|p|²/m is 1.19 eV, as a mean over polarisations. That is summed over the 2 transitions within about 0.03 eV of the lowest. Another strong transition lies only 0.12 eV higher, and isn't counted.", "Some polarisation reaches 1 per μm at 4.88 eV, and at 5.13 eV all of them do, a spread of 0.25 eV. The first polarisation lies at 40° from b and the last at 46° from a, 88° apart.", "Up to 12 eV, the mean ε₂, smoothed by 0.1 eV, has peaks of 5.5 at 5.8 eV, 0.44 at 7.1 eV, 0.64 at 8.6 eV and 1.4 at 10.4 eV.", "The remaining notes are on the crystal's structure and ground state.", "Its volume ends 6% smaller than in the measured structure from which it began. The calculation leaves out thermal and zero-point expansion.", "Another structure of this formula, in space group P2_1/c, made of separate C₆H₄BO₂F₃ molecules whose atoms are bonded differently, lies 24 meV per atom below the crystal."]}, "run_times": {"this_property": ["HSE06 single point with band energies (32 atoms, 18 k-points, bands at 6 k-points): 16 s on 16 vCPUs (AMD EPYC).", "r²SCAN+rVV10 single point with independent-particle optics (32 atoms, 60 k-points, 30-point k-mesh for the optics, 142 bands, k·p interpolation between the k-points): 15 s on 16 vCPUs (AMD EPYC).", "r²SCAN+rVV10 single point with independent-particle optics (32 atoms, 60 k-points, 1 k-point for the optics, 49 empty bands): 13 s on 16 vCPUs (AMD EPYC).", "Together these used 12 vCPU-minutes."]}}